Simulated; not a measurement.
{"formula": "V2O5", "space_group": "C2/m", "property": "point defect", "of": {"defect": "Nd on V's site"}, "method": {"name": "r²SCAN+rVV10 supercell at one k-point, searched from several starting structures in PBEsol, corrected for its size, and set against HSE06's band edges, with the 4f electrons of Nd held in the core, as many as Nd³⁺ has", "program": "VASP 6.6.1, with our DFT code for the band edges and the permittivity, and pydefect 0.10.1 for the correction", "known_error": "This sort of defect wasn't checked systematically, but donors' levels deeper than 0.1 eV were 0.4 eV from measured ones on average, and anion vacancies' 0.6 eV; any level at which the 4f shell of Nd gains or loses an electron is missing, and so is any charge that needs one; formation energies were 0.5 eV off for Schottky and Frenkel pairs, nearly all in halides, and a like calculation of neutral oxygen vacancies was 0.8 eV off."}, "notes": ["Charges from +4 to −2 were calculated, in a supercell of 70 atoms whose images lie 10.4 Å apart. There, at one mean-value k-point, away from Γ, VASP relaxed 19 defect structures with PBEsol, and then, with r²SCAN+rVV10, the best at each charge that the defect held. A relaxation stops, often at its first step in the second functional, once it is predicted to gain under 4 meV more in the first or 8 meV in the second, and that gain is counted. One that runs out of steps may have up to 50 meV left. The size correction (after Kumagai and Oba) uses a static permittivity of 5 to 25 by axis.", "The remaining notes are on the crystal's structure and ground state.", "The gap in r²SCAN+rVV10 is typically 20 to 30% too narrow, by our tests."], "caution": "Some of these results are doubtful; see the notes after them.", "values": {"stable_charges": null, "transition_levels": null}, "structure": {"cell": {"a": 11.509, "b": 3.539, "c": 4.241, "beta": 90.38}, "sites": [["V", "4i", 0.1483, 0, 0.1091], ["O", "2a", 0, 0, 0], ["O", "4i", 0.1467, 0, 0.4811], ["O", "4i", 0.3186, 0, 0.9988]], "relaxed_in": "r²SCAN+rVV10", "starting_structure": "a calculated one from the Materials Project"}, "ground_state": {"method": "r²SCAN+rVV10", "program": "our DFT code", "energy_above_hull_meV_per_atom": 15, "magnetic_order": "none"}, "notes_on_the_results": {"notes": ["The band edges are HSE06's, by our DFT code, 3.1 eV apart. Aligned by the mean electrostatic potential, HSE06's valence-band top lies 0.67 eV below r²SCAN+rVV10's, and its conduction-band bottom 0.59 eV above r²SCAN+rVV10's, whose gap is 1.87 eV with the supercell's settings. Unless it is said below, a deep level stays put while those edges move, so its depth changes by that edge's shift.", "The defect's levels aren't settled, since at a charge of +4 a run didn't finish or didn't settle.", "The study goes on without counting those runs of the defect, so none of the numbers below is settled. As the Fermi level rises through the gap, the defect's charge goes from +4 to +3, then +2, then 0, then −2. (+4/+3) lies 0.10 eV above the valence-band top and 3.03 eV below the conduction-band bottom. (+3/+2) lies 1.28 eV above the valence-band top and 1.86 eV below the conduction-band bottom. (+2/0) lies 1.54 eV above the valence-band top and 1.60 eV below the conduction-band bottom. It takes more than one electron at once (negative U), and there the charge +1 lies 0.55 eV higher. (0/−2) lies 2.33 eV above the valence-band top and 0.81 eV below the conduction-band bottom. It takes more than one electron at once (negative U), and there the charge −1 lies 0.20 eV higher.", "At a charge of −2, it has 5 O at 2.11 to 2.44 Å, where V had 5 O at 1.58 to 2.02 Å, and lies 0.7 Å off the site, and one O atom has moved 1.2 Å away from the defect's site. At a charge of 0, it has 7 O at 2.25 to 2.61 Å, where V had 5 O at 1.58 to 2.02 Å, and lies 0.7 Å off the site, and one O atom has moved 1.3 Å away from the defect's site. At a charge of +2, it has 7 O at 2.29 to 2.70 Å, where V had 5 O at 1.58 to 2.02 Å, and lies 1.0 Å off the site, and one O atom has moved 2.3 Å off its site. At a charge of +3, with one unpaired electron and 82% of the atoms' spin on two O, it has 7 O at 2.28 to 2.66 Å, where V had 5 O at 1.58 to 2.02 Å, and lies 1.0 Å off the site, and one O atom has moved 2.3 Å off its site. At a charge of +4, it has 7 O at 2.30 to 2.68 Å, where V had 5 O at 1.58 to 2.02 Å, and lies 1.1 Å off the site, and one O atom has moved 2.2 Å off its site.", "Formation energy, not settled: 3.93 eV with the Fermi level in mid-gap (−0.52 eV at the valence-band top and 2.31 eV at the conduction-band bottom), with chemical potentials, counted from the elements at 0 K, of −9.38 eV for Nd and −6.04 eV for V, in equilibrium with solid V₃O₇ from the Materials Project and solid NdVO₄ from the Materials Project. By these energies the crystal can't form from O₂ at 1000 K and 1 bar (−1.10 eV for O), so the growth that needs the least of that gas is taken, whether or not it is the best. Where the energy is below zero, the defect would form until it had moved the Fermi level.", "At a charge of +3 the defect can capture an electron from the conduction-band bottom, which frees 1.86 eV. Its luminescence isn't settled, since its levels aren't, so these numbers are only for information. The atoms then move, by 3.2 amu^½ Å in mass-weighted distance, and give 0.96 eV to phonons, so the emission peaks at 0.90 eV. Of that relaxation, 0.06 eV is the correction for the cell's size, mostly for the ions' polarisation beyond it. The motion and its forces are only those within the cell. By the forces that set off that motion, the phonons' mean energy is 49 meV, and so the Huang–Rhys factor is 19. That makes the band 0.51 eV wide at half its height in the cold, and 0.59 eV at 300 K. The two states' parabolas cross 0.21 eV up, which is the classical barrier to capture without light. Any error in HSE06's gap passes into these energies.", "At a charge of +4 at least one starting structure didn't settle, or rearranged the whole cell, and is left out. The 4f electrons of Nd are held in the core, so any band edge, level or trapping that they would bring is left out. That near the valence-band top, and at so high a charge, (+4/+3) may not lie in the gap at all, given the error of the correction for the cell's size.", "This Nd has no valence electron left to give once the defect's charge is −2, so at 0, +2 and +4 the further holes are on the host's atoms, some of which may have formed a new bond. Only the nearest neighbours are listed, so longer bonds may be left out.", "The remaining notes are on the crystal's structure and ground state.", "The crystal's relaxation began in space group P-1 with 14 atoms in the primitive cell, and ended within 0.03 Å of the higher symmetry of space group C2/m.", "The crystal lies 15 meV per atom above another structure of this formula, one from our own calculations in space group P4/n."]}, "run_times": {"this_property": ["Our DFT code, r²SCAN single point, 2 runs (7 atoms): 4 s (120 k-points) and 8 s (480 k-points) on 4 vCPUs (AMD EPYC).", "Our DFT code, r²SCAN single point with band energies, 3 runs (7 atoms): from 4 s (192 k-points, bands at 4 k-points) to 7 s (120 k-points, bands at 165 k-points) on 4 vCPUs, summing to 16 s.", "Our DFT code, HSE06 single point with band energies (7 atoms, 120 k-points, bands at 3 k-points): 30 s on 16 vCPUs (AMD EPYC).", "Our DFT code, r²SCAN DFPT Γ-point phonons, permittivity and Born charges with their ground state (7 atoms, 200 k-points, further k-points of its own for the field's response): 40 s on 4 vCPUs (Intel Xeon 6975P-C).", "pydefect, finite-size charge corrections, 35 runs: 2 to 6 s each on 4 vCPUs (AMD EPYC), summing to 1.7 min.", "Its runs, timed or not, include those on the perfect crystal, and any on an element, but not those behind its hull of competing phases."]}}